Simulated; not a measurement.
{"formula": "Ba3Pd3Cu", "space_group": "C2/m", "property": "Bader charges", "method": {"name": "r²SCAN, with Bader's analysis of the density", "program": "our DFT code", "known_error": "In our tests on over 100 crystals, our DFT code's and VASP's mean charges of an element differed by 0.01 e in the median, and by about 0.3 e at most, in perchlorates, where our DFT code's match a calculation with all the electrons."}, "notes": ["Sites are numbered by element in the order of the structure's list, and are given only where an element's atoms differ by 0.05 e or more.", "A Bader charge is not an oxidation state: in a salt it's usually smaller, and in an alloy it also counts how the atoms share the space.", "Our own script averages the atoms' charges, and gives any maximum of the density on a bond between two like atoms of a non-metal or metalloid to those atoms.", "Electrons between the atoms, as in an electride, count as an atom's unless the density has a maximum there."], "structure": {"cell": {"a": 11.801, "b": 4.446, "c": 15.925, "beta": 109.67}, "sites": [["Ba", "4i", 0.0231, 0, 0.3907], ["Ba", "4i", 0.1012, 0, 0.9226], ["Ba", "4i", 0.2413, 0, 0.2328], ["Pd", "4i", 0.2969, 0, 0.4617], ["Pd", "4i", 0.3941, 0, 0.922], ["Pd", "4i", 0.4567, 0, 0.7634], ["Cu", "4i", 0.2705, 0, 0.6163]], "relaxed_in": "r²SCAN", "starting_structure": "a calculated one from the Alexandria database"}, "values": {"mean_charges_e": {"Ba": 1.16, "Pd": -1.06, "Cu": -0.29}, "charges_of_unlike_sites_e": {"Ba1": 1.19, "Ba2": 1.14, "Ba3": 1.14, "Pd1": -0.81, "Pd2": -1.18, "Pd3": -1.19}, "mean_basin_volumes_Å3": {"Ba": 29.1, "Pd": 30.3, "Cu": 18.6}}, "ground_state": {"method": "r²SCAN", "program": "our DFT code", "energy_above_hull_meV_per_atom": 50, "magnetic_order": "none"}, "run_times": {"this_property": ["Our DFT code, r²SCAN single point with Bader charges (14 atoms, 288 k-points): 45 s on 16 vCPUs (Intel Xeon)."]}}